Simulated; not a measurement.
{"formula": "LaFe2Al3", "space_group": "Cmcm", "property": "orbital make-up of the electronic states", "method": {"name": "r²SCAN, with Löwdin's projections of the states", "program": "our DFT code", "known_error": "In our tests on 61 crystals, our DFT code and VASP agreed within 0.05 eV on a centre and 1 point on a share nine times in ten, but another choice of orbitals often changes a share by 10 to 60% of itself, and typically moves a centre by 0.1 eV, or by 0.3 for an early metal's d and 0.7 for a metal's p."}, "notes": ["Our DFT code projects the states on free atoms' orbitals, made orthogonal by Löwdin's method, and our own script averages over energy, so counts and shares are approximate.", "A shell's centre is the mean energy of the middle 80% of its filled states, over all its element's atoms, and its marks are the means around their 10% and 90% points. Its count includes its share of the bonds, so a formally empty shell has one too.", "Energies are from the Fermi level, and states are counted down to −12 eV, or −17 for La 5d and Al 3p. A shell may have gaps between its marks, so its centre is a mean and needn't be a level. Weight in a distant band can pull a mark far out, and the centre too.", "Densities of states are of both spins, and are converged to about 5%, except beside narrow peaks and in dips. Those at the Fermi level are averaged over about 0.1 eV, so beside a steep edge they take in its tail.", "The rest of the states lies in shells that aren't named, such as most elements' outer s, or in no orbital, as between the atoms. Most metals' empty p shells aren't projected on, so their neighbours' counts and shares take in part of that weight.", "The d shell of La is wide enough to take in part of the neighbours' states, so its weight in the filled states and at the Fermi level can be too high.", "The f shell of La is empty in the free atom, so its count is mixed in from other states, and its weight in the filled states and at the Fermi level depends much on the projection.", "The remaining notes are on the crystal's structure and ground state.", "r²SCAN puts the magnetic metals Cr, Fe and Co too low in energy beside many of their compounds, so one that has been made can seem unstable, most of all where that element is among its competing phases.", "r²SCAN can give a metal moments that are too large, or that the real one lacks, and can choose the wrong order."], "caution": "The crystal's structure or ground state is in some doubt; see the notes after the results.", "structure": {"cell": {"a": 10.289, "b": 8.266, "c": 5.079}, "sites": [["La", "4c", 0, 0.1695, 0.25], ["Fe", "8e", 0.2939, 0, 0], ["Al", "4c", 0, 0.5612, 0.25], ["Al", "8g", 0.1981, 0.7705, 0.25]], "relaxed_in": "r²SCAN", "starting_structure": "a calculated one from the Alexandria database"}, "values": {"filled_shells": {"La 5d": {"electrons_per_atom": 2.3, "centre_eV": -2.06, "lower_mark_eV": -5.8, "upper_mark_eV": -0.4}, "La 4f": {"electrons_per_atom": 0.2, "centre_eV": -1.43, "lower_mark_eV": -4.1, "upper_mark_eV": -0.2}, "Fe 3d": {"electrons_per_atom": 6.8, "centre_eV": -2.31, "lower_mark_eV": -3.9, "upper_mark_eV": -0.6}, "Al 3p": {"electrons_per_atom": 2.3, "centre_eV": -2.88, "lower_mark_eV": -6.5, "upper_mark_eV": -0.8}}, "states_at_the_fermi_level_per_eV_per_atom": 0.57, "mean_states_per_eV_per_atom_in_ranges_from_the_fermi_level": {"−1.5 to 0 eV": 0.85, "−0.3 to 0 eV": 0.55, "0 to 0.3 eV": 0.43, "0 to 1.5 eV": 0.58}, "shares_at_the_fermi_level_percent": {"Fe 3d": 53, "Al 3p": 18, "La 5d": 18, "La 4f": 2, "the rest": 9}, "states_at_the_fermi_level_per_eV_per_atom_of_its_element": {"La 5d": 0.62, "La 4f": 0.072, "Fe 3d": 0.9, "Al 3p": 0.21}}, "ground_state": {"method": "r²SCAN", "program": "our DFT code", "energy_above_hull_meV_per_atom": 51, "magnetic_order": "antiferromagnetic"}, "notes_on_the_results": {"notes": ["Within 1.5 eV of the Fermi level the density of states, per eV and atom and averaged over about 0.1 eV, is highest (1.21) at −1.15 eV. Within 1.5 eV of the Fermi level it is lowest (0.40) at +0.20 eV.", "The remaining notes are on the crystal's structure and ground state.", "In its magnetic order, a distortion shifts atoms by up to 0.02 Å, which is averaged out in the structure that is given."]}, "run_times": {"this_property": ["Our DFT code, r²SCAN single point with density of states (24 atoms, 126 k-points, 650-point k-mesh for the density of states, spin-polarised): 1.8 min on 16 vCPUs (AMD EPYC)."]}}